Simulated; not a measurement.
{"formula": "Ba4In2Te2Se5", "space_group": "P4/mbm", "property": "point defect", "of": {"defect": "N on Se's site", "site": ["Se", "8k", 0.3408, 0.8408, 0.1977]}, "method": {"name": "r²SCAN+rVV10 supercell at one k-point, searched from several starting structures in PBEsol, corrected for its size, and set against HSE06's band edges", "program": "VASP 6.6.1, with our DFT code for the band edges and the permittivity, and pydefect 0.10.1 for the correction", "known_error": "Twenty-four acceptors' levels were 0.26 eV from measured ones on average, and mostly too deep; formation energies were 0.5 eV off for Schottky and Frenkel pairs, nearly all in halides, and a like calculation of neutral oxygen vacancies was 0.8 eV off."}, "notes": ["Charges from +3 to −1 were calculated, in a supercell of 52 atoms whose images lie 12.2 Å apart. There, at one mean-value k-point, away from Γ, VASP relaxed 22 defect structures with PBEsol, and then, with r²SCAN+rVV10, the best at each charge that the defect held. A relaxation stops, often at its first step in the second functional, once it is predicted to gain under 4 meV more in the first or 8 meV in the second, and that gain is counted. One that runs out of steps may have up to 50 meV left. The size correction (after Kumagai and Oba) uses a static permittivity of 13.3 to 14.2 by axis. Of two sites it is on the one that is lowest at a charge of −1, by 1.15 eV in PBEsol. Its other charges were started only there, and on another site its levels may differ.", "Only the nearest neighbours are listed, so longer bonds may be left out.", "The remaining notes are on the crystal's structure and ground state.", "The gap in r²SCAN+rVV10 is typically 20 to 30% too narrow, by our tests.", "With spin–orbit coupling a gap in r²SCAN+rVV10 is usually too narrow, so it needn't be nearer the real one than the gap without."], "caution": "Some of these results are doubtful; see the notes after them.", "values": {"stable_charges": null, "transition_levels": null, "formation_energy_with_fermi_level_at_valence_band_top_eV": null, "formation_energy_with_fermi_level_in_mid_gap_eV": null}, "structure": {"cell": {"a": 8.605, "c": 11.338}, "sites": [["Ba", "4e", 0, 0, 0.2867], ["Ba", "4g", 0.155, 0.655, 0], ["In", "4f", 0, 0.5, 0.345], ["Te", "4h", 0.1815, 0.6815, 0.5], ["Se", "2a", 0, 0, 0], ["Se", "8k", 0.3408, 0.8408, 0.1977]], "relaxed_in": "r²SCAN+rVV10", "starting_structure": "a calculated one from the Materials Project"}, "ground_state": {"method": "r²SCAN+rVV10", "program": "our DFT code", "energy_above_hull_meV_per_atom": 0, "magnetic_order": "none"}, "notes_on_the_results": {"notes": ["The band edges are HSE06's, by our DFT code, 2.7 eV apart. Aligned by the mean electrostatic potential, HSE06's valence-band top lies 0.30 eV below r²SCAN+rVV10's, and its conduction-band bottom 0.19 eV above r²SCAN+rVV10's, whose gap is 2.17 eV with the supercell's settings. These values leave out spin–orbit coupling, which narrows the ground state's gap by 0.14 eV. Unless it is said below, a deep level stays put while those edges move, so its depth changes by that edge's shift.", "The defect's levels aren't settled, since at a charge of +1 the whole cell rearranged. Started from the same rearrangement, the perfect supercell gains nothing that matters in PBEsol, so the rearrangement is the defect's own, and reaches too far for this cell.", "The study goes on without counting those runs of the defect, so none of the numbers below is settled. As the Fermi level rises through the gap, the defect's charge goes from +2 to +1, then 0, then −1. (+2/+1) lies 0.27 eV above the valence-band top and 2.40 eV below the conduction-band bottom. (+1/0) isn't settled: it comes out 0.47 eV above the valence-band top and 2.20 eV below the conduction-band bottom, but would move towards the trapped hole's level by as much as that one is too deep. The crossing (+1/−1) doesn't depend on that, and lies 0.63 eV above the valence-band top. (0/−1) lies 0.79 eV above the valence-band top and 1.88 eV below the conduction-band bottom: its hole traps itself on a single N (one with 4 Ba and 1 In neighbours). That comes from the closed shell's own orbital, counted from the band edge, which avoids the self-interaction that spreads such a carrier. This level moves with that edge, so HSE06's shift is no part of its depth. A missing state could only deepen the acceptor level.", "At a charge of −1, it has 1 In at 2.07 Å and 4 Ba at 2.62 to 3.55 Å, where Se had 1 In at 2.56 Å and 5 Ba at 3.18 to 3.51 Å (of which 1 Ba is now 4.01 Å away), and lies 0.5 Å off the site. At a charge of +1, it has 1 Se at 1.98 Å, 1 In at 2.09 Å and 2 Ba at 2.72 Å, where Se had 1 In at 2.56 Å and 5 Ba at 3.18 to 3.51 Å (of which 3 Ba are now 4.35 to 4.49 Å away), and lies 1.7 Å off the site. At a charge of +2, with one unpaired electron and 76% of the atoms' spin on one N and one Se, it has 1 Se at 1.87 Å, 1 In at 2.14 Å and 2 Ba at 2.83 Å, where Se had 1 In at 2.56 Å and 5 Ba at 3.18 to 3.51 Å (of which 3 Ba are now 4.53 to 4.60 Å away), and lies 1.8 Å off the site. At a charge of 0 the defect has the trapped hole. 69% of its orbital is on one N. The N's bond to In, of 2.07 Å, lengthens by 0.04 Å, and its 4 bonds to Ba, of 2.62 to 3.55 Å, lengthen by between 0.14 and 0.92 Å. The N moves 0.79 Å relative to those neighbours.", "Formation energy, not settled: 3.09 eV with the Fermi level in mid-gap (2.90 eV at the valence-band top and 1.75 eV at the conduction-band bottom), under the conditions of growth that favour the defect most, with chemical potentials, counted from the elements at 0 K, of −1.03 eV for N and −1.47 eV for Se, in equilibrium with elemental In, N₂ gas at 1000 K and 1 bar, solid BaSe from the Materials Project and solid BaTe from the Materials Project.", "At a charge of 0 the defect can capture an electron from the conduction-band bottom, which frees 1.88 eV. Its luminescence isn't settled, since its levels aren't, so these numbers are only for information. The atoms then move, by 7.6 amu^½ Å in mass-weighted distance, and give 0.50 eV to phonons, so the emission peaks at 1.38 eV. Of that relaxation, 0.15 eV is the correction for the cell's size, mostly for the ions' polarisation beyond it. The motion and its forces are only those within the cell. By the forces that set off that motion, the phonons' mean energy is 16 meV, and so the Huang–Rhys factor is 32. That makes the band 0.21 eV wide at half its height in the cold, and 0.38 eV at 300 K. The two states' parabolas cross 0.95 eV up, which is the classical barrier to capture without light. Any error in HSE06's gap passes into these energies.", "At a charge of +3 and +1 at least one starting structure didn't settle, or rearranged the whole cell, and is left out. That near the valence-band top, and at so high a charge, (+2/+1) may not lie in the gap at all, given the error of the correction for the cell's size.", "These further numbers aren't settled. Another state at a charge of +1 isn't counted, since the whole cell rearranged. If it is counted, then by r²SCAN+rVV10's own states, at +3, +2, +1, 0 and −1, without the trapped one, (+1/−1) lies 0.95 eV above the valence-band top.", "The remaining notes are on the crystal's structure and ground state.", "The ground state's band edges weren't searched for again with spin–orbit coupling, so its gap with that may be too wide."]}, "run_times": {"this_property": ["Our DFT code, r²SCAN single point, 2 runs (26 atoms): 15 s (18 k-points) and 37 s (54 k-points) on 4 vCPUs (Intel Xeon 6975P-C).", "Our DFT code, r²SCAN single point with band energies, 3 runs (26 atoms, 18 k-points): from 27 s (bands at 4 k-points) to 97 s (bands at 16 k-points) on 4 vCPUs, summing to 2.8 min.", "Our DFT code, r²SCAN single point with band energies (26 atoms, 18 k-points, bands at 25 k-points): 4 s on one H100 GPU.", "Our DFT code, HSE06 single point with band energies (26 atoms, 18 k-points, bands at 3 k-points): 3.9 min on 32 vCPUs (AMD EPYC).", "Our DFT code, r²SCAN single point with band energies (26 atoms, 32 k-points, bands at 4 k-points): 33 s on 4 vCPUs (Intel Xeon 6975P-C).", "Our DFT code, r²SCAN DFPT Γ-point phonons, permittivity and Born charges with their ground state (26 atoms, 36 k-points, further k-points of its own for the field's response): 2.1 min on 16 vCPUs (AMD EPYC).", "pydefect, finite-size charge corrections, 37 runs: 2 to 4 s each on 4 vCPUs (AMD EPYC), summing to 84 s.", "Its runs, timed or not, include those on the perfect crystal, and any on an element, but not those behind its hull of competing phases."]}}